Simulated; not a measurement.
{"formula": "SrMoSiO5", "space_group": "C2/c", "property": "magnetic ordering temperature, exchange couplings and magnons", "method": {"name": "r²SCAN+U (U = 2.7 eV on Mo) fit to collinear orders' energies, with a classical Monte Carlo", "program": "The DFT code and UppASD 6.0.2", "known_error": "On oxides and fluorides with a U it was mostly too low, and came within a quarter of the measured ordering temperature for 7 of 9 in our first test but only 1 of 11 in a second, where it gave 0.1 to 2 times the measured one, and it was far too high for a ferromagnetic iodide."}, "notes": ["The couplings are from the energies of collinear orders, with the relaxed crystal held. 16 runs were made, in cells of up to 32 atoms. The k-meshes have 24 to 48 points.", "The magnons are from linear spin-wave theory without anisotropy.", "The Curie–Weiss temperature is much rougher than an ordering temperature, and can have the wrong sign where couplings compete.", "A coupling's neighbours are the number of such pairs that an atom of its first site has, on average.", "With the same couplings, quantum spins S would have mean-field and Curie–Weiss temperatures (S + 1)/S times as large as these classical ones.", "With a U the couplings and magnons may still be too strong. Classical spins order too low, which can hide that in the temperature.", "The remaining notes are on the crystal's structure and ground state.", "The gap in r²SCAN+U may be too narrow, but a U on Mo or W can also open a gap in a crystal that is really a metal.", "r²SCAN+U can choose the wrong magnetic order, or give one to a crystal that really has none."], "structure": {"cell": {"a": 6.795, "b": 9.088, "c": 7.295, "beta": 114.25}, "sites": [["Sr", "4e", 0, 0.3338, 0.25], ["Mo", "4a", 0, 0, 0], ["Si", "4e", 0, 0.6852, 0.25], ["O", "4e", 0, 0.0629, 0.25], ["O", "8f", 0.0975, 0.2145, 0.6197], ["O", "8f", 0.1838, 0.4258, 0.9045]], "relaxed_in": "r²SCAN+U (U = 2.7 eV on Mo)", "starting_structure": "a calculated one from the Alexandria database"}, "values": {"neel_temperature_K": 87, "mean_field_temperature_K": 396, "curie_weiss_temperature_K": 373, "model_keeps_the_order": true, "magnon_bandwidth_meV": 211, "fastest_magnon_speed_km_per_s": 9.0, "slowest_magnon_speed_km_per_s": 1.4, "mean_spins_with_what_they_induce_μB": {"Mo": 2.0}, "chief_couplings": [{"pair": "Mo–Mo", "distance_Å": 3.65, "neighbours": 2, "spins": "parallel", "J_meV": 52.1}, {"pair": "Mo–Mo", "distance_Å": 5.67, "neighbours": 2, "spins": "opposed", "J_meV": -1.5}, {"pair": "Mo–Mo", "distance_Å": 7.3, "neighbours": 2, "spins": "parallel", "J_meV": -2.4}]}, "ground_state": {"method": "r²SCAN+U", "program": "dft", "energy_above_hull_meV_per_atom": 2, "magnetic_order": "antiferromagnetic"}, "notes_on_the_results": {"notes": ["They are fitted to E = −Σ J e·e over pairs of unit vectors, so a positive J favours parallel spins. There are 7 couplings, out to 7.3 Å, which take in those of longer bonds. Of the couplings, 4 are too small to tell from none, and taken as none. The fit misses the energies by 0.46 meV per spin, where those energies span 110 meV per spin.", "All of one atom's couplings add up to: Mo +102 meV. In such a sum each counts as positive where it favours this order. In the model, parallel spins lie 3.0 meV per spin above this order, with the structure held.", "In the model this order is stable against every small turn, so no spiral, canting or other order lies lower."]}, "run_times": {"this_property": ["r²SCAN+U single point, 15 runs (spin-polarised): from 10 s (16 atoms, 48 k-points) to 22 s (32 atoms, 24 k-points) on 16 vCPUs (AMD EPYC), summing to 3.5 min.", "r²SCAN+U single point (16 atoms, 48 k-points, spin-polarised): 19 s on 4 vCPUs (AMD EPYC).", "UppASD, classical Heisenberg Monte Carlo temperature scan with the model's ground state and spin waves (4 spins and 12 couplings per cell, supercells of some thousands of spins): 16 s on 16 vCPUs (Intel Xeon).", "Together these used 62 vCPU-minutes."]}}